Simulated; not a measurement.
{"formula": "RbKCl2", "space_group": "R-3m", "property": "relaxed structure and formation energy", "method": {"name": "r²SCAN+rVV10", "program": "dft"}, "notes": ["A learned potential took the relaxation's first steps, and DFT finished it. No distortion of lower symmetry was looked for, except any that an order of spins or orbitals brings, so the crystal may be unstable against one.", "The hull is built from a list of measured and predicted phases of these elements, in the same method. Most of those were relaxed by a learned potential and then loosely by DFT, which in a few left the potential's cell as it was.", "The formation energy is relative to bcc Rb, bcc K and Cl₂ molecules.", "The relaxed crystal is itself among the listed phases, one from the Materials Project.", "The gap of a halide in r²SCAN+rVV10 is typically 25 to 35% too narrow, by our tests."], "values": {"formation_energy_eV_per_atom": -2.28, "energy_above_hull_meV_per_atom": 5, "cohesive_energy_eV_per_atom": 3.37, "band_gap_eV": 5.64, "gap_is_direct": true, "least_direct_gap_eV": 5.64, "density_g_per_cm3": 2.49, "volume_Å3_per_atom": 32.59, "magnetic_order": "none", "dimensions_of_bonding": 3, "is_polar": false, "nearest_neighbours_Å": {"K–Cl": 3.14, "Rb–Cl": 3.25}, "neighbours": {"Rb": "6 Cl at 3.25 Å [RbCl₆ octahedron]", "K": "6 Cl at 3.14 Å [KCl₆ octahedron]", "Cl": "3 K at 3.14 Å and 3 Rb at 3.25 Å"}, "lowest_mixture_of_other_formulas": [{"formula": "KCl", "space_group": "Fm-3m", "share_of_atoms": 0.5, "formation_energy_eV_per_atom": -2.288, "structure_is_from": "the Materials Project"}, {"formula": "RbCl", "space_group": "Pm-3m", "share_of_atoms": 0.5, "formation_energy_eV_per_atom": -2.282, "structure_is_from": "the Materials Project"}], "energy_above_that_mixture_meV_per_atom": 5}, "measured": ["Measured on K0.5Rb0.5Cl (alloy, rock salt, Fm-3m): density 2.434 g/cm³ (300 K, X-ray density)."], "structure": {"cell": {"a": 4.511, "c": 22.194}, "sites": [["Rb", "3a", 0, 0, 0], ["K", "3b", 0, 0, 0.5], ["Cl", "6c", 0, 0, 0.2454]], "relaxed_in": "r²SCAN+rVV10", "before_relaxation": {"source": "a calculated one from the Materials Project", "space_group": "R-3m", "cell": {"a": 4.558, "c": 22.399}, "sites": [["Rb", "3a", 0, 0, 0], ["K", "3b", 0, 0, 0.5], ["Cl", "6c", 0, 0, 0.2459]]}}, "notes_on_the_results": {"notes": ["The RbCl in the mixture lies 5 meV per atom below its usual form, which is in space group Fm-3m (COD 9009736).", "Learned potentials relaxed some other structures of this formula and put them higher, and DFT didn't calculate them, so one may still be lower. The nearest are in space groups P4/mmm and Cmcm, and are estimated to lie about 30 and 95 meV per atom higher.", "No moments survive from a start with parallel spins.", "The band gap is direct, at Γ."], "on_the_method": {"known_error": "On compounds with a large volume per atom in our tests, it missed measured formation enthalpies by 0.06 eV per atom and volumes by 1.7% on average. Its competing phases and elements may have used any of our builds. Put on one zero, their energies agreed within 0.13 meV per atom in nine of ten, but about one magnetic run in fifty ended in another state."}}, "run_times": {"relaxation_and_ground_state": ["The learned potential PET-MAD, first guess at the structure, which DFT may not use (4 atoms): 12 s on 4 vCPUs (Intel Xeon).", "r²SCAN+rVV10 single point, 2 runs (4 atoms): 5 s (64 k-points, spin-polarised) and 7 s (256 k-points) on 4 vCPUs (AMD EPYC).", "r²SCAN+rVV10 relaxation (4 atoms, 64 k-points, 4 steps): 6 s on 4 vCPUs (AMD EPYC).", "r²SCAN+rVV10 single point with band energies, 2 runs (4 atoms, 64 k-points): 5 s (bands at 3 k-points) and 7 s (bands at 68 k-points) on 4 vCPUs (AMD EPYC).", "Together these used 2.8 vCPU-minutes."]}}